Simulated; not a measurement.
{"formula": "SrCuHg2F8", "space_group": "P-1", "property": "electric field gradients and quadrupole couplings", "method": {"name": "r²SCAN+U (U = 3 eV on Cu)", "program": "dft", "known_error": "These runs use the DFT code's usual PAW data, as the ground state did."}, "notes": ["The gradients are for atoms at rest. Vzz is the tensor's principal value of largest size. A coupling is the size of eQVzz/h, for the isotope's tabulated quadrupole moment Q (Stone, IAEA, INDC(NDS)-0833, 2021). A site's number counts its element's sites in the structure's order.", "Spin–orbit coupling is left out, which can move the gradients at and beside Hg. In our tests it moved some heavy elements' by next to nothing, and Bi's in Bi₂Se₃ by over half.", "We haven't compared a gradient at Hg with measurement, so the known error doesn't cover it.", "The gradients are those of the magnetic state, whose order, uneven filling of the orbitals or slight distortion can give a site a gradient or an asymmetry that the structure's symmetry forbids. Where it makes a site's atoms differ, the largest is given. An NQR line leaves out the hyperfine field of that order, which would split it.", "The remaining notes are on the crystal's structure and ground state.", "In our tests on five chlorides and bromides, the gap in r²SCAN with a U was up to 1.5 eV too narrow. We have tested no fluoride, whose gap may be several eV too narrow.", "r²SCAN+U can choose the wrong magnetic order, or give one to a crystal that really has none."], "caution": "Some of these results are doubtful; see the notes after them.", "structure": {"cell": {"a": 3.995, "b": 5.516, "c": 7.837, "alpha": 85.15, "beta": 88.79, "gamma": 86.13}, "sites": [["Sr", "1a", 0, 0, 0], ["Cu", "1b", 0, 0, 0.5], ["Hg", "2i", 0.4794, 0.4749, 0.2618], ["F", "2i", 0.045, 0.3274, 0.7605], ["F", "2i", 0.0688, 0.1651, 0.2843], ["F", "2i", 0.3908, 0.7706, 0.4819], ["F", "2i", 0.5048, 0.7442, 0.9803]], "relaxed_in": "r²SCAN+U (U = 3 eV on Cu)", "starting_structure": "a calculated one from the Alexandria database"}, "values": {"sites": {"Sr": {"Vzz_1e21_V_per_m2": -3.18, "asymmetry": 0.4, "isotope": "87Sr", "quadrupole_coupling_size_MHz": 23.4, "highest_NQR_line_MHz": 3.86}, "Cu": {"Vzz_1e21_V_per_m2": -16.8, "asymmetry": 0.14, "isotope": "63Cu", "quadrupole_coupling_size_MHz": 89.4, "highest_NQR_line_MHz": 44.8}, "Hg": {"Vzz_1e21_V_per_m2": -8.34, "asymmetry": 0.49, "Vzz_axis": "at 16° to its shortest bond (to F)", "isotope": "201Hg", "quadrupole_coupling_size_MHz": 78.1, "highest_NQR_line_MHz": 40.6}, "F1": {"Vzz_1e21_V_per_m2": 8.08, "asymmetry": 0.67}, "F2": {"Vzz_1e21_V_per_m2": 7.38, "asymmetry": 0.69}, "F3": {"Vzz_1e21_V_per_m2": 7.56, "asymmetry": 0.81}, "F4": {"Vzz_1e21_V_per_m2": 5.31, "asymmetry": 0.32}}}, "ground_state": {"method": "r²SCAN+U", "program": "dft", "energy_above_hull_meV_per_atom": 40, "magnetic_order": "ferromagnetic", "kind_of_order_is_decided_in_this_method": false}, "notes_on_the_results": {"notes": ["Where the asymmetry is near 1, Vzz's sign and axis say little.", "The remaining notes are on the crystal's structure and ground state.", "The magnetic order is undecided, since the lowest states are too close to rank with confidence.", "The gap depends on the order: in r²SCAN+U and on the same k-points, another state, with opposed spins and no net moment, has a gap that is 0.09 eV wider.", "The electrons with a U may settle in several states, and this is the lowest that a search found in this cell."]}, "run_times": {"this_property": ["r²SCAN+U single point with electric field gradients (12 atoms, 240 k-points, spin-polarised): 69 s on 4 vCPUs (Intel Xeon)."]}}